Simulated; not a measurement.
{"formula": "LaTe3", "space_group": "Cmcm", "property": "electric field gradients and quadrupole couplings", "method": {"name": "r²SCAN+rVV10", "program": "dft", "known_error": "In our tests on 74 crystals, 83 quadrupole couplings of various elements lay typically 10% from the measured ones, and within 25% four times in five, though small ones can be far off."}, "notes": ["The gradients are for atoms at rest. Vzz is the tensor's principal value of largest size. A coupling is the size of eQVzz/h, for the isotope's tabulated quadrupole moment Q (Stone, IAEA, INDC(NDS)-0833, 2021). A site's number counts its element's sites in the structure's order.", "Spin–orbit coupling is left out, which can move the gradients at and beside Te. In our tests it moved some heavy elements' by next to nothing, and Bi's in Bi₂Se₃ by over half."], "caution": "Some of these results are doubtful; see the notes after them.", "structure": {"cell": {"a": 4.431, "b": 26.628, "c": 4.384}, "sites": [["La", "4c", 0, 0.1693, 0.25], ["Te", "4c", 0, 0.2956, 0.25], ["Te", "4c", 0, 0.5709, 0.25], ["Te", "4c", 0, 0.9295, 0.25]], "relaxed_in": "r²SCAN+rVV10", "starting_structure": "a calculated one from the Materials Project"}, "values": {"sites": {"La": {"Vzz_1e21_V_per_m2": 2.4, "asymmetry": 0.03, "Vzz_axis": "along b (towards a neighbouring Te)", "isotope": "139La", "quadrupole_coupling_size_MHz": 12.0, "highest_NQR_line_MHz": 2.56}, "Te1": {"Vzz_1e21_V_per_m2": -4.92, "asymmetry": 0.15}, "Te2": {"Vzz_1e21_V_per_m2": -63.9, "asymmetry": 0.07}, "Te3": {"Vzz_1e21_V_per_m2": -63.2, "asymmetry": 0.12}}}, "ground_state": {"method": "r²SCAN+rVV10", "program": "dft", "energy_above_hull_meV_per_atom": 0, "magnetic_order": "none"}, "notes_on_the_results": {"notes": ["At Te1, Te2 and Te3, a coarser mesh of k-points may change the gradient by up to a quarter, or by 0.04 × 10²¹ V/m² where it is small."]}, "run_times": {"this_property": ["r²SCAN+rVV10 single point with electric field gradients, 2 runs (8 atoms): 7 s (720 k-points) and 12 s (1,568 k-points) on 16 vCPUs (AMD EPYC)."]}}